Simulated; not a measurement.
{"formula": "InAl3N4", "space_group": "Cm", "property": "phonon spectrum", "method": {"name": "harmonic phonons by finite displacements in r²SCAN", "program": "The DFT code for the forces and phonopy 4.13 for the dynamical matrices, with our own scripts for the force constants, their interpolation and the sums", "known_error": "In our tests of r²SCAN on insulators without moments, the highest optical frequency at Γ, without any longitudinal shift, was typically 1.3% from the measured one (91 crystals) and the entropy at 298 K 1.2% (62), with nine in ten within about 6 and 4%, but one soft polar mode was 30% too low. Those tests had phonopy's usual interpolation, and not this one, which hasn't been tested against measurement. It's least sure for the softest sound waves, which it can make too stiff or too soft, and so for the displacements, above all in layers, chains or molecules."}, "notes": ["The force constants are from frozen waves at 12 distinct wavevectors, on a superlattice that is at least 11 Å across.", "The LO–TO splitting is from Born charges and ε∞ found by perturbation theory with r²SCAN.", "The optical frequencies at Γ are without the shift of the longitudinal modes.", "The sums over the modes are given whether or not the crystal survives to each temperature, and leave out anharmonicity and thermal expansion.", "An instability between the calculated wavevectors could be missed, as could a weak one to a uniform strain.", "The Debye temperature is that of a Debye spectrum with the same mean frequency, and can lie far from the usual one, which rests on the sound waves.", "Wavevectors q are in the reciprocal axes of the conventional cell.", "The remaining notes are on the crystal's structure and ground state.", "The gap in r²SCAN is typically 20 to 30% too narrow, by our tests."], "structure": {"cell": {"a": 11.774, "b": 3.202, "c": 5.575, "beta": 117.84}, "sites": [["In", "2a", 0, 0, 0], ["Al", "2a", 0.2443, 0, 0.5813], ["Al", "2a", 0.4968, 0, 0.5036], ["Al", "2a", 0.7546, 0, 0.0932], ["N", "2a", 0.2037, 0, 0.2049], ["N", "2a", 0.4232, 0, 0.734], ["N", "2a", 0.6861, 0, 0.6944], ["N", "2a", 0.9375, 0, 0.2983]], "relaxed_in": "r²SCAN", "starting_structure": "an ordered model of a disordered alloy, made by putting other elements into a structure from the Materials Project or the Crystallography Open Database and relaxing it with the learned potential PET-OMat"}, "values": {"has_imaginary_modes": false, "highest_frequency_cm-1": 851, "optical_frequencies_at_gamma_cm-1": [139, 165, 184, 261, 276, 294, 454, 458, 508, 559, 571, 584, 588, 605, 623, 637, 646, 654, 685, 722, 743], "highest_longitudinal_frequency_at_gamma_cm-1": 851, "frequencies_at_zone_boundary_cm-1": {"q = (1, 0, 0)": [86, 101, 161, 164, 172, 207, 300, 307, 327, 361, 417, 479, 559, 566, 583, 591, 622, 624, 654, 663, 680, 728, 748, 827], "q = (0, 0, 1/2)": [92, 111, 175, 187, 195, 242, 280, 312, 330, 346, 403, 449, 560, 583, 585, 612, 620, 626, 643, 652, 705, 746, 769, 806], "q = (1, 0, 1/2)": [96, 115, 170, 181, 195, 238, 284, 322, 331, 352, 397, 450, 560, 568, 591, 604, 619, 623, 652, 676, 687, 729, 763, 831], "q = (1/2, 1/2, 1/2)": [120, 138, 167, 255, 282, 293, 316, 360, 422, 482, 494, 518, 544, 569, 599, 602, 621, 637, 658, 670, 677, 702, 713, 740], "q = (1/2, 1/2, 0)": [130, 156, 190, 257, 307, 338, 352, 365, 414, 444, 454, 498, 554, 564, 598, 605, 632, 647, 655, 676, 693, 706, 715, 739]}, "dispersion_cm-1": {"(ζ, 0, 0)": {"ζ = 0": [0, 0, 0, 139, 165, 185, 261, 276, 294, 456, 466, 508, 559, 572, 588, 595, 623, 637, 647, 654, 684, 708, 730, 840], "ζ = 1/4*": [35, 35, 73, 139, 166, 192, 253, 283, 297, 450, 459, 503, 560, 570, 588, 594, 623, 631, 652, 654, 686, 710, 732, 839], "ζ = 1/2*": [64, 67, 131, 143, 168, 215, 237, 302, 303, 429, 443, 492, 560, 568, 587, 592, 624, 625, 654, 658, 685, 718, 738, 835], "ζ = 3/4*": [81, 91, 153, 162, 167, 218, 262, 306, 322, 389, 426, 483, 560, 566, 585, 591, 623, 624, 654, 662, 682, 726, 745, 829], "ζ = 1": [86, 101, 161, 164, 172, 207, 300, 307, 327, 361, 417, 479, 559, 566, 583, 591, 622, 624, 654, 663, 680, 728, 748, 827]}, "(0, ζ, 0)": {"ζ = 0": [0, 0, 0, 140, 165, 184, 262, 276, 294, 454, 458, 508, 564, 571, 584, 604, 605, 637, 643, 647, 685, 722, 742, 824], "ζ = 1/4*": [102, 110, 153, 200, 213, 270, 293, 357, 384, 434, 462, 492, 556, 567, 588, 592, 631, 639, 653, 666, 682, 710, 735, 797], "ζ = 1/2*": [131, 153, 188, 272, 286, 344, 356, 369, 401, 440, 474, 489, 554, 564, 596, 606, 633, 646, 658, 673, 694, 703, 719, 737], "ζ = 3/4*": [134, 142, 165, 236, 269, 301, 339, 352, 368, 399, 407, 446, 562, 574, 597, 612, 628, 637, 647, 672, 677, 724, 745, 794], "ζ = 1": [86, 101, 161, 164, 172, 207, 300, 307, 327, 361, 417, 479, 559, 566, 583, 591, 622, 624, 654, 663, 680, 728, 748, 827]}, "(0, 0, ζ)": {"ζ = 0": [0, 0, 0, 139, 165, 184, 261, 276, 294, 458, 464, 509, 559, 583, 586, 588, 616, 623, 646, 654, 682, 718, 740, 828], "ζ = 1/8*": [38, 40, 72, 143, 173, 191, 260, 280, 292, 451, 457, 498, 560, 584, 588, 589, 616, 623, 644, 654, 689, 723, 742, 826], "ζ = 1/4*": [68, 74, 132, 157, 184, 220, 256, 286, 293, 433, 437, 473, 560, 583, 588, 599, 616, 624, 642, 653, 699, 737, 747, 820], "ζ = 3/8*": [86, 101, 168, 176, 190, 248, 270, 282, 313, 391, 415, 455, 560, 583, 586, 609, 619, 625, 643, 652, 704, 745, 760, 811], "ζ = 1/2": [92, 111, 175, 187, 195, 242, 280, 312, 330, 346, 403, 449, 560, 583, 585, 612, 620, 626, 643, 652, 705, 746, 769, 806]}}, "density_of_states": {"bin_width_cm-1": 50, "percent_of_modes": [0, 2, 7, 6, 4, 7, 7, 5, 7, 6, 1, 13, 13, 11, 8, 3, 2]}, "mean_frequency_cm-1": 472, "mean_frequency_by_element_cm-1": {"In": 180, "Al": 412, "N": 590}, "debye_temperature_of_the_mean_frequency_K": 905, "widest_gap_cm-1": 26, "branch_groups": [{"branches": 12, "range_cm-1": [0, 518], "kinetic_energy_percent": {"Al": 58, "In": 24, "N": 18}}, {"branches": 12, "range_cm-1": [544, 851], "kinetic_energy_percent": {"N": 82, "Al": 17}}], "zero_point_energy_meV_per_atom": 87.8, "vibrational_free_energy_meV_per_atom": {"50 K": 88, "100 K": 87, "200 K": 82, "298 K": 71, "600 K": 8, "1000 K": -129}, "vibrational_entropy_J_per_K_mol_atoms": {"50 K": 0.5, "100 K": 2.3, "200 K": 7.6, "298 K": 13.1, "600 K": 26.7, "1000 K": 38.5}, "isochoric_heat_capacity_J_per_K_mol_atoms": {"50 K": 1.3, "100 K": 4.5, "200 K": 11.3, "298 K": 16.2, "600 K": 22.1, "1000 K": 23.8}, "isochoric_specific_heat_at_298_K_J_per_g_K": 0.516, "mean_on_site_force_constant_N_per_m": {"In": 324, "Al": 310, "N": 307}, "rms_displacement_along_one_axis_at_298_K_Å": {"In": 0.061, "Al": 0.059, "N": 0.062}, "rms_displacement_along_one_axis_at_0_K_Å": {"In": 0.032, "Al": 0.043, "N": 0.049}, "rms_displacement_by_axis_at_298_K_Å": {"In": {"a": 0.062, "b": 0.062, "c": 0.06}, "Al": {"a": 0.059, "b": 0.058, "c": 0.058}, "N": {"a": 0.062, "b": 0.063, "c": 0.062}}}, "ground_state": {"method": "r²SCAN", "program": "dft", "energy_above_hull_meV_per_atom": 85, "magnetic_order": "none"}, "notes_on_the_results": {"notes": ["For the interpolation, each force constant, apart from the dipoles' part, which is summed by Ewald's method, is shared among its pair's periodic images, with weights that fall as the seventh power of their distance, and the shares are then adjusted to meet Born and Huang's conditions of rotational invariance and zero stress. That leaves the modes at the superlattice's own wavevectors as they were calculated.", "The zone's boundary is listed only where a wave doubles the cell. The softest mode there has 87% of its kinetic energy on In, and moves the atoms mostly along b. In moves furthest.", "The dispersion's lines are in the reciprocal axes of the conventional cell, and run from Γ up to the wave that doubles the primitive cell. A point with * is interpolated, which is least sure for the lowest branches, and can make a real mode imaginary, or an imaginary one real. At ζ = 0 the longitudinal modes have their shift for that direction."]}, "run_times": {"this_property": ["r²SCAN single point, 131 runs: from 8 s (8 atoms, 192 k-points) to 21 s (16 atoms, 96 k-points) on 4 vCPUs (AMD EPYC), summing to 34 min.", "r²SCAN single point, 108 runs: from 6 s (24 atoms, 64 k-points) to 22 s (48 atoms, 32 k-points) on 16 vCPUs (AMD EPYC), summing to 28 min.", "r²SCAN DFPT permittivity and Born charges with their ground state (8 atoms, 160 k-points, further k-points of its own for the field's response): 10 s on 16 vCPUs (AMD EPYC).", "phonopy, phonon spectrum and thermal properties from given force constants (8 atoms): 4 s on 4 vCPUs (Intel Xeon).", "phonopy, phonon spectrum and thermal properties from given force constants (8 atoms): 29 s on 1 vCPU (Intel Xeon).", "phonopy, phonon density of states from given force constants (8 atoms): 13 s on 1 vCPU (Intel Xeon).", "phonopy, phonon dispersion from given force constants (8 atoms): 1 s on 1 vCPU (Intel Xeon).", "Together these used 9.7 vCPU-hours."]}}